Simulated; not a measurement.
{"formula": "Cu3Zn2", "space_group": "C2/m", "property": "electric field gradients and quadrupole couplings", "method": {"name": "r²SCAN", "program": "dft", "known_error": "In our tests on 74 crystals, 83 quadrupole couplings of various elements lay typically 10% from the measured ones, and within 25% four times in five, though small ones can be far off."}, "notes": ["The gradients are for atoms at rest. Vzz is the tensor's principal value of largest size. A coupling is the size of eQVzz/h, for the isotope's tabulated quadrupole moment Q (Stone, IAEA, INDC(NDS)-0833, 2021). A site's number counts its element's sites in the structure's order."], "caution": "Some of these results are doubtful; see the notes after them.", "structure": {"cell": {"a": 7.982, "b": 3.676, "c": 5.64, "beta": 132.31}, "sites": [["Cu", "2a", 0, 0, 0], ["Cu", "4i", 0.2018, 0, 0.6021], ["Zn", "4i", 0.4055, 0, 0.2034]], "relaxed_in": "r²SCAN", "starting_structure": "a calculated one from the Alexandria database"}, "values": {"sites": {"Cu1": {"Vzz_1e21_V_per_m2": -2.25, "asymmetry": 0.96, "Vzz_axis": "at 77° to its shortest bond (to Zn)", "isotope": "63Cu", "quadrupole_coupling_size_MHz": 12.0, "highest_NQR_line_MHz": 6.85}, "Cu2": {"Vzz_1e21_V_per_m2": -0.57, "asymmetry": 0.85, "Vzz_axis": "at 41° to its shortest bond (to Zn)", "isotope": "63Cu", "quadrupole_coupling_size_MHz": 3.02, "highest_NQR_line_MHz": 1.68}, "Zn": {"Vzz_1e21_V_per_m2": -0.82, "asymmetry": 1.0, "isotope": "67Zn", "quadrupole_coupling_size_MHz": 2.43, "highest_NQR_line_MHz": 0.642}}}, "ground_state": {"method": "r²SCAN", "program": "dft", "energy_above_hull_meV_per_atom": 8, "magnetic_order": "none"}, "notes_on_the_results": {"notes": ["At Cu1, a coarser mesh of k-points changes the gradient by 6%.", "At Cu2, a coarser mesh of k-points changes the gradient by 23%.", "By Löwdin's projections, Cu1's d orbitals hold 9.82 electrons, and dxy + dx²−y² − (dxz + dyz)/2 − dz² is −0.01, with z along the axis of Vzz; Cu2's d orbitals hold 9.82 electrons, and dxy + dx²−y² − (dxz + dyz)/2 − dz² is 0.00, with z along the axis of Vzz. These counts move charge from anions to cations, so they compare only between sites with like neighbours, and to about 0.03 electron. A positive imbalance makes Vzz more positive, but uneven p orbitals, which aren't counted, often outweigh it.", "At Zn, a coarser mesh of k-points may change the gradient by up to a quarter, or by 0.04 × 10²¹ V/m² where it is small.", "Where the asymmetry is near 1, Vzz's sign and axis say little."]}, "run_times": {"this_property": ["r²SCAN single point with electric field gradients, 2 runs (5 atoms): 15 s (3,072 k-points) and 32 s (6,528 k-points) on 16 vCPUs (AMD EPYC).", "r²SCAN single point (5 atoms, 1,440 k-points): 43 s on 4 vCPUs (AMD EPYC).", "Together these used 15 vCPU-minutes."]}}